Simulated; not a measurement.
{"formula": "Ca2NiRh", "space_group": "R3m", "property": "magnetic ground state among collinear orders", "method": {"name": "r²SCAN+rVV10", "program": "dft", "known_error": "On metals of V to Ni other than oxides and halides in our tests, it told rightly whether a magnet has a net moment or is an antiferromagnet in 82 of 96, made strong magnets' net moments 14% too large on average, and gave moments to 13 of 22 that have no magnetic order. Its competing phases and elements may have used any of our builds. Put on one zero, their energies agreed within 0.13 meV per atom in nine of ten, but about one magnetic run in fifty ended in another state."}, "notes": ["The moments are spins alone, and a site's is that within a sphere whose radius is about 0.4 of its atom's shortest bond.", "Moments that are too large can reverse the polarisation's sign, as they do in iron.", "In our tests, without rVV10, r²SCAN made most magnetic metals' net moments too large, a few by over half. A weak moment can be several times too large, and even a large one may not be real."], "caution": "Some of these results are doubtful; see the notes after them.", "values": {"magnetic_order": "ferromagnetic", "kind_of_order_is_decided_in_this_method": false, "net_moment_μB_per_formula_unit": 0.28, "magnetisation_T": 0.031, "site_moments_μB": {"Ni": 0.2, "Rh": 0.11}, "spin_polarisation_at_fermi_level_percent": -61, "list_of_orders": [{"order": "spins opposed in all of the Ni–Ni pairs at 7.65 Å", "energy_meV_per_magnetic_atom": -0.2}, {"order": "parallel spins", "energy_meV_per_magnetic_atom": 0}, {"order": "no moments", "energy_meV_per_magnetic_atom": 3.1}]}, "structure": {"cell": {"a": 4.085, "c": 21.912}, "sites": [["Ca", "3a", 0, 0, 0], ["Ca", "3a", 0, 0, 0.1657], ["Ni", "3a", 0, 0, 0.4159], ["Rh", "3a", 0, 0, 0.7498]], "relaxed_in": "r²SCAN+rVV10", "starting_structure": "a calculated one from the Alexandria database"}, "ground_state": {"method": "r²SCAN+rVV10", "program": "dft", "energy_above_hull_meV_per_atom": 85}, "notes_on_the_results": {"notes": ["By their coarse meshes of k-points, the list's energies can be several meV off.", "The polarisation is averaged over about 0.1 eV, and is negative since it favours the minority spin.", "The magnetic order is undecided, since the lowest states are too close to rank with confidence. The values are for one of them. DFT often gives a metal weak moments that the real one lacks, so this one's may not be real.", "No state is clearly lower than this one, of those found from five collinear starts. The list's distances and energies, per Ni or Rh atom, are from rougher runs with fewer k-points, on the structure relaxed from parallel spins. With the two compared states relaxed and with the full k-points, the best other state lies 0.1 meV per Ni or Rh atom lower. That is so slight that parallel spins are shown by convention."]}}